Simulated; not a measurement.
{"formula": "Ba3ScPu2O9", "space_group": "P-3m1", "property": "band gap", "method": {"name": "HSE06, without phonons or spin–orbit coupling", "program": "dft", "known_error": "We have no test on such magnets, and in our tests on four magnetic dioxides of actinides HSE06 missed the measured gap by 0.3 eV on average."}, "notes": ["HSE06 with spin–orbit coupling isn't set up here for magnets.", "Spin–orbit coupling, which is left out, splits a partly filled f shell, and may change this gap markedly.", "The remaining notes are on the crystal's structure and ground state.", "A partly filled 5f shell has several states in r²SCAN, and a calculation can end in one that is up to 0.1 eV per atom above the lowest, with another gap and another ranking of the magnetic orders.", "r²SCAN can give a metal moments that are too large, or that the real one lacks, and can choose the wrong order."], "caution": "The crystal's structure or ground state is in some doubt; see the notes after the results.", "structure": {"cell": {"a": 6.054, "c": 7.445}, "sites": [["Ba", "1a", 0, 0, 0], ["Ba", "2d", "1/3", "2/3", 0.3434], ["Sc", "1b", 0, 0, 0.5], ["Pu", "2d", "1/3", "2/3", 0.826], ["O", "3e", 0.5, 0, 0], ["O", "6i", 0.165, 0.835, 0.6632]], "relaxed_in": "r²SCAN", "starting_structure": "a calculated one from the Alexandria database"}, "values": {"band_gap_eV": 1.38, "gap_type": "indirect", "valence_top_at": "Γ", "conduction_bottom_at": "K", "least_direct_gap_eV": 2.79, "least_direct_gap_at": "M", "band_gap_with_spin_orbit_eV": null}, "ground_state": {"method": "r²SCAN", "program": "dft", "energy_above_hull_meV_per_atom": 20, "band_gap_eV": 0.0, "band_gap_with_spin_orbit_eV": 0.0, "magnetic_order": "antiferromagnetic"}, "notes_on_the_results": {"notes": ["The structure was relaxed as a metal's, since r²SCAN leaves it no gap.", "The remaining notes are on the crystal's structure and ground state.", "The ground state's moments on plutonium are the spins alone, without the orbital moments that spin–orbit coupling brings. The real moments on plutonium, and their order, may be quite different, or they may vanish.", "The ground state's Fermi level lies less than 0.1 eV above a gap of about 0.7 eV, with 1 electron between them for every 15 atoms, and less than 0.1 eV below a gap of about 1.0 eV, with 1 hole between them for every 15 atoms. r²SCAN puts the filled 5f levels of plutonium too high and the empty ones too low, which can close a gap. Such salts are usually insulators, so the real crystal may well have a gap."]}, "run_times": {"this_property": ["HSE06 single point with band energies (15 atoms, 100 k-points, bands at 5 k-points, spin-polarised): 17 min on 16 vCPUs (AMD EPYC).", "HSE06 single point with band energies (15 atoms, 100 k-points, bands at 5 k-points, spin-polarised): 20 min on 32 vCPUs (Intel Xeon).", "PBEsol+U single point, 2 runs (15 atoms, 18 k-points, spin-polarised): 29 to 30 s each on 4 vCPUs (Intel Xeon).", "PBEsol+U search for the lowest filling of the orbitals (15 atoms, 18 k-points, spin-polarised, light settings): 4.3 min on 4 vCPUs (Intel Xeon).", "Together these used 15 vCPU-hours."]}}